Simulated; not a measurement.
{"formula": "Ba(BF4)(PF6)", "space_group": "P-62m", "property": "vacancy", "of": {"defect": "Ba vacancy", "site": ["Ba", "2d", "1/3", "2/3", 0.5], "charge": 0}, "method": {"name": "r²SCAN supercell, relaxed in a fixed cell", "program": "dft", "known_error": "In 25 pure metals the vacancy's energy was 0.3 eV from the measured one on average and up to 1.1 eV off, and five vacancies other than O's in compounds with a gap were 0.2 to 1.1 eV too low; no alloy or metallic compound was checked, and of magnetic compounds only two oxides, whose O vacancies were 0.3 and 0.9 eV too high."}, "notes": ["It is in a supercell of 78 atoms that repeats every 10.4 Å.", "In the compound the chemical potential of Ba is at most its element's, and wherever it is lower, the vacancy costs less by as much.", "Only the neutral defect was calculated, though in a crystal with a gap a charged one may cost less.", "An element's sites are numbered in the order in which the structure lists them.", "The remaining notes are on the crystal's structure and ground state.", "The gap of a halide in r²SCAN is typically 25 to 35% too narrow, by our tests."], "caution": "Some of these results are doubtful; see the notes after them.", "values": {"formation_energy_with_its_atom_put_in_its_element_eV": 16.04, "the_same_with_no_atom_moved_eV": 16.29, "element_as": "bcc Ba (space group Im-3m)", "change_of_net_moment_muB": 2.0}, "structure": {"cell": {"a": 10.407, "c": 6.171}, "sites": [["Ba", "1a", 0, 0, 0], ["Ba", "2d", "1/3", "2/3", 0.5], ["B", "3g", 0.2486, 0, 0.5], ["P", "3f", 0.5623, 0, 0], ["F", "3f", 0.4098, 0, 0], ["F", "3f", 0.7174, 0, 0], ["F", "6i", 0.1717, 0, 0.3148], ["F", "6k", 0.1264, 0.39, 0.5], ["F", "12l", 0.1276, 0.6276, 0.1861]], "relaxed_in": "r²SCAN", "starting_structure": "a calculated one from the Materials Project"}, "ground_state": {"method": "r²SCAN", "program": "dft", "energy_above_hull_meV_per_atom": 0, "magnetic_order": "none"}, "notes_on_the_results": {"notes": ["Of the sites that DFT relaxed, the cheapest is Ba2.", "Relaxing moves the nearest atoms: 9 F by 0.08 Å outwards. The distances that shorten by 0.4 Å or more, to under 3.6 Å, are 6 F–F from 3.69 to 3.22 Å and 12 F–F from 3.88 to 3.43 Å.", "The crystal's gap in r²SCAN is 8.59 eV, and the vacancy leaves 2.0 empty states about 0.2 eV above the valence band. Its filled levels lie up to about 0.1 eV above the valence band.", "Many real oxides, nitrides and halides trap a hole on one or two anions beside a cation's vacancy, and a functional without exact exchange tends to spread it. So such a vacancy's empty levels may lie much deeper in the gap, and nothing here shows that it is a shallow acceptor.", "The vacancy is set against the supercell relaxed without it, which lies 0.07 eV under the undistorted crystal. A learned potential (PET-OMat) finds the crystal itself ready to distort, as DFT does, so DFT started from the undistorted crystal. There was no general search for other minima, and one may be lower. Seven further starting structures for DFT had a new bond between two of the vacancy's anions. Those gave no clearly lower form. Also relaxed: Ba1 from a starting structure with bonded anions, 0.48 eV higher (its largest move is F's 0.49 Å); Ba1 from a starting structure with bonded anions, 0.58 eV higher (its largest move is F's 0.27 Å and its highest filled level lies about 0.4 eV above the valence band); Ba1 from the undistorted crystal, 0.60 eV higher (its largest move is F's 0.19 Å and its highest filled level lies about 0.3 eV above the valence band)."]}, "run_times": {"this_property": ["The learned potential PET-OMat, relaxations of a supercell with a vacancy (77 atoms, 2 defect positions): 2.6 min on 16 vCPUs (AMD EPYC).", "r²SCAN relaxation in a fixed cell, 19 runs (2×2×2 k-mesh): from 19 s (78 atoms, 6 steps) to 2.7 min (77 atoms, spin-polarised, 6 steps) on 16 vCPUs, summing to 29 min.", "r²SCAN single point, 39 runs: from 16 s to 2.5 min (both of those: 77 atoms, 2×2×2 k-mesh, spin-polarised) on 16 vCPUs, summing to 38 min.", "r²SCAN single point, 2 runs (39 atoms): 25 s (16 k-points) and 60 s (54 k-points) on 4 vCPUs (Intel Xeon).", "Together these used 19 vCPU-hours.", "Its runs, timed or not, include those on the perfect crystal, but not any shared ones behind its element's energy."]}}